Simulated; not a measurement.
{"subject": "α-Ga₂O₃ with Si on 3.12% of the Ga sites (1.3×10²¹ cm⁻³)", "series": ["Dopants on 3.12% of the Ga sites of α-Ga₂O₃ (1.3×10²¹ cm⁻³)", "Si on Ga in α-Ga₂O₃"], "host": {"name": "α-Ga₂O₃", "space_group": "R-3c", "conventional_vectors_ang": {"a": [4.986, 0.0, 0.0], "b": [-2.493, 4.318, 0.0], "c": [0.0, 0.0, 13.444]}, "about": "Its lattice was relaxed beforehand in our DFT code, with r²SCAN.", "conduction_edge_at": "Γ", "valence_edge_at": "0.45 of the way from Γ to X"}, "cell": {"about": "One neutral dopant in a periodic cell with the undoped lattice, so the dopants form an ordered array, all of them substitutional, with no pairs, clusters or compensating defects. It doesn't show whether so much can be dissolved, or how much of it would be active in a real sample. In particular, one neutral dopant can't form a negative DX centre by taking another's electron.", "formula": "Ga31O48Si", "nearest_dopants_apart_ang": 10.0, "vectors_ang": [[4.986, 8.635, 0.0], [4.986, -8.635, 0.0], [-4.986, -2.878, -8.962]]}, "structure": {"method": "r²SCAN in VASP 6.6.1 (our patched build), on a k-mesh of 3×3×3, through Γ, with our own optimiser. PBEsol first relaxed 6 starts with no symmetry in a cell of 80 atoms: the dopant on its site, with its neighbours moved out or in, with a bond broken in either of two ways, and shaken. r²SCAN then relaxed the lowest few there, each with the symmetry that it nearly had, and the best once more with no symmetry and a bond stretched. A form with less symmetry is taken only if it's lower by about 0.03 eV. In r²SCAN, a dopant whose valence differs from the replaced atom's began with a moment, and unless one is given lost it, or was lower without it. A hybrid's own relaxation, which wasn't run, might trap a carrier that this leaves free.", "site": "Ga site, beside 6 O", "point_group": "3", "keeps_the_site's_symmetry": true, "dopant's_move_ang": 0.12, "bonds_ang": ["O 1.769", "O 1.769", "O 1.769", "O 1.892", "O 1.892", "O 1.892"], "the_replaced_atom's_bonds_ang": ["O 1.927", "O 1.927", "O 1.927", "O 2.071", "O 2.071", "O 2.071"], "atoms_near_the_dopant_ang": ["Si 0.000 0.000 0.000", "O -1.552 0.087 -0.845", "O 0.851 1.301 -0.845", "O 0.701 -1.388 -0.845", "O -0.724 -1.234 1.238", "O -0.707 1.244 1.238", "O 1.431 -0.010 1.238", "Ga 0.000 0.000 2.793", "Ga 2.491 1.433 0.466", "Ga -2.486 1.441 0.466", "Ga -0.005 -2.874 0.466", "Ga -2.458 -1.414 -1.743", "Ga 0.004 2.836 -1.743", "Ga 2.454 -1.422 -1.743", "O -1.499 -2.881 -0.948", "O -1.746 2.739 -0.948", "O 3.245 0.143 -0.948", "Ga -2.494 -1.428 2.115", "Ga 0.010 2.874 2.115", "Ga 2.484 -1.446 2.115", "O 1.737 -0.121 -3.181", "O -0.763 1.565 -3.181", "O -0.974 -1.444 -3.181", "O -3.465 0.005 1.288", "O 1.737 2.998 1.288", "O 1.728 -3.003 1.288", "Ga 2.531 1.423 -2.386", "Ga -2.498 1.480 -2.386", "Ga -0.033 -2.903 -2.386", "O 0.976 -1.453 3.539", "O 0.770 1.572 3.539", "O -1.747 -0.119 3.539", "Ga 0.000 0.000 -4.009"]}, "lattice_strain": {"method": "r²SCAN in VASP 6.6.1 (our patched build): the doped cell's stress, less the undoped cell's and corrected for the plane waves' cutoff and the forces left on its atoms, over the host's stiffness. This is the strain that would free the cell, to first order, averaged over the dopant's orientations. It includes the free carriers' own effect. The bands below are at the undoped lattice, and the gap's further change is the undoped host's under this strain, in r²SCAN.", "known_error": "Against measured lattices, for 17 dopants in Si, Ge, diamond, GaAs, GaSb and two oxides, the median error in the strain over the dopants' density was 0.25 Å³, or 9%, with every sign right, which passed our check. In those oxides, Nb's in SrTiO₃ was 1% too large, and Sn's in In₂O₃ 37% too small. It has no layered host.", "mean_linear_strain_percent": 0.044, "by_axis_percent": {"across c": 0.043, "along c": 0.044}, "linear_strain_over_the_dopants'_density_ang3": 0.34, "gap's_further_change_eV": -0.015}, "bands": {"method": "Each method is a self-consistent run in VASP 6.6.1 (our patched build) on the structure above, with a Gaussian smearing of 0.08 eV and no spin–orbit coupling. Our own script unfolds its orbitals by projecting them on the host's Bloch states. A doped cell's band edge is where most of the weight of the host's edge state has gone, so the dopant's own states may lie in the gap beyond it. Where the dopant splits degenerate states, an edge or valley is the mean of those that fold onto one k-point of the cell. Changes are from the same cell with no dopant, and an edge's own shift is against the mean potential at the cores of the host's atoms beyond the dopant's neighbours. A share on an atom is that of the weight within all the atoms' spheres. Carriers count as free where over half of their orbital (or 35%, if that gives a whole number of them) lies on the host's few states nearest the edge, or nearly all on its nearest dozen, and the edge itself holds some. Two filled orbitals that share one such state evenly count as one. The plane waves reach 430 eV, with the PAW files Ga_d_GW, O_GW and Si_GW. The undoped host's Fermi surface for that many carriers comes from fine k-meshes of its primitive cell, in the same method, at 0 K, and gives the rigid bands' values. The unfolded band's shift and slope at one pair of k-points then give the values with the dopant, and those with the same carriers in a uniform background in its place. Those points lie away from the array's Bragg planes, on HSE06's surface for the nearest of 0.5, 1, 2 or 3 carriers in the cell. An ordered array also slows an orbital just by mixing in the host's states that it folds nearby, as a random alloy wouldn't. So the slope is divided by that which the same mixture of up to 14 of the nearest would have in the rigid bands. The Fermi level and the edges keep the array's repulsion between those states, except among nearly level ones, whose mean is taken. The optical mass is ne²/ε₀ωp², with ωp unscreened, so a measured plasma edge lies lower by about √ε∞. It has no enhancement by phonons. None of these functionals has the carriers' dynamical screening, which narrows a real doped crystal's gap, and only the hybrid has part of their exchange. The array folds host states near the conduction edge onto each other, and the dopant's self-consistent potential mixes them. The scattering potential is the root-mean-square matrix element between those that first become nearly level, about 1.31 eV from the edge and 0.70 Å⁻¹ apart, times the cell's volume. Where a second band is nearly level at the same wavevector, the mean includes the element with it too, which may be zero by symmetry. In the Born approximation the rate of scattering between them goes as its square. It isn't a mobility, and says nothing of scattering between other states. It's left out where the dopant mixes them strongly with further levels.", "known_error": "The masses missed our check against measured plasma energies: for 10 pairs of host and dopant, HSE06's median error was 32%, and the meta-GGAs' 19 to 34%. In HSE06, Mo in In₂O₃ got no mass, and counts as a miss. P in Ge was within 1%, Sn in In₂O₃ about 10% too light, C in GaAs 45% too heavy, and Nb in SrTiO₃ 65% too light. Two labs' masses for Al in ZnO themselves differ by a factor of 1.8. The rise of the absorption edge, or of the Fermi level over the valence edge, missed our check: for 10 donors in oxides and GaN, HSE06's was always above the measured one, by a median of 0.24 eV, or 82%, and the meta-GGAs' by 0.23 to 0.29 eV. It had the right order in 39 of the 41 pairs of one lab's samples that differ by over 0.05 eV. The gap's narrowing by carriers missed our check: for Si in β-Ga₂O₃ and Zn in GaAs, HSE06 gave only about 12% of that inferred from measurements, and the meta-GGAs about 5%. In our tests on F in ZnO and Al in Si, a cutoff of 620 eV with finer grids moved the meta-GGAs' change of gap, Fermi level and mass by at most 1%. For Al in 54 atoms of Si, a finer k-mesh moved HSE06's by 3%, 1% and under 1%. The array's shape matters. For 147 dopants in two shapes of cell, scaled to one concentration, r²SCAN's change of gap differed by a median of 0.012 eV (28% of it), and for one in ten by over 0.04 eV, or more than its own size. Between two shapes of cell, for 120 donors and acceptors in r²SCAN, the dopant's effect on the Fermi level differed by a median of 0.006 eV (2% of its depth), and for one in ten by over 0.04 eV (9%). Its effect on the mass differed by under 4% of the mass for nine in ten.", "HSE06, a screened hybrid": {"k_mesh": "2×2×2, shifted off Γ", "spin": "It was run without spin.", "outcome": "Each dopant gives 1 free electron to the host's conduction band, or 1.3×10²¹ cm⁻³.", "undoped_gap_eV": 4.616, "gap_change_eV": -0.183, "conduction_edge": {"shift_eV": -0.197, "weight_kept_percent": 99, "on_the_dopant_percent": 1.1}, "valence_edge": {"shift_eV": -0.014, "weight_kept_percent": 95, "on_the_dopant_percent": 0.0}, "free_electrons": {"with_the_dopant": {"fermi_level_above_the_conduction_edge_eV": 1.323, "fermi_level_above_the_valence_edge_eV": 5.756, "optical_mass_in_electron_masses": 0.416, "unscreened_plasma_energy_eV": 2.07}, "undoped_in_a_uniform_background": {"gap_change_eV": -0.138, "fermi_level_above_the_conduction_edge_eV": 1.335, "optical_mass_in_electron_masses": 0.411, "unscreened_plasma_energy_eV": 2.09}, "undoped_with_rigid_bands": {"fermi_level_above_the_conduction_edge_eV": 1.294, "optical_mass_in_electron_masses": 0.422, "optical_mass_by_axis": {"across c": 0.414, "along c": 0.439}, "unscreened_plasma_energy_eV": 2.06, "states_at_the_fermi_level_per_eV_cm3": 1.9e+21}}, "band_at_the_fermi_surface": {"slope_over_the_undoped_band's": 1.01, "with_only_the_seven_nearest_put_down_to_the_array": 1.01, "with_the_array's_own_slowing": 1.01, "weight_kept_percent": 99, "on_the_dopant_percent": 0.8, "mostly_in_its_shell": "s", "on_the_replaced_atom_when_undoped_percent": 1.6}, "scattering_potential_for_electrons_eV_ang3": 21.0}, "r²SCAN, a meta-GGA": {"k_mesh": "3×3×3, through Γ", "spin": "It was run without spin.", "outcome": "Each dopant gives 1 free electron to the host's conduction band, or 1.3×10²¹ cm⁻³.", "undoped_gap_eV": 3.513, "gap_change_eV": -0.06, "conduction_edge": {"shift_eV": -0.075, "weight_kept_percent": 99, "on_the_dopant_percent": 1.1}, "valence_edge": {"shift_eV": -0.015, "weight_kept_percent": 95, "on_the_dopant_percent": 0.0}, "free_electrons": {"with_the_dopant": {"fermi_level_above_the_conduction_edge_eV": 1.273, "fermi_level_above_the_valence_edge_eV": 4.725, "optical_mass_in_electron_masses": 0.443, "unscreened_plasma_energy_eV": 2.01}, "undoped_in_a_uniform_background": {"gap_change_eV": -0.018, "fermi_level_above_the_conduction_edge_eV": 1.284, "optical_mass_in_electron_masses": 0.437, "unscreened_plasma_energy_eV": 2.02}, "undoped_with_rigid_bands": {"fermi_level_above_the_conduction_edge_eV": 1.28, "optical_mass_in_electron_masses": 0.438, "optical_mass_by_axis": {"across c": 0.43, "along c": 0.454}, "unscreened_plasma_energy_eV": 2.02, "states_at_the_fermi_level_per_eV_cm3": 2e+21}, "rigid_bands'_change_with_spin_orbit_coupling": {"fermi_level's_depth_eV": 0.0, "optical_mass_percent": 0}}, "band_at_the_fermi_surface": {"slope_over_the_undoped_band's": 0.99, "with_only_the_seven_nearest_put_down_to_the_array": 0.99, "with_the_array's_own_slowing": 0.99, "weight_kept_percent": 99, "on_the_dopant_percent": 0.8, "mostly_in_its_shell": "s", "on_the_replaced_atom_when_undoped_percent": 1.6}, "scattering_potential_for_electrons_eV_ang3": 19.0}, "TASK, a meta-GGA made for band gaps": {"k_mesh": "3×3×3, through Γ", "spin": "It was run without spin.", "outcome": "Each dopant gives 1 free electron to the host's conduction band, or 1.3×10²¹ cm⁻³.", "undoped_gap_eV": 4.579, "gap_change_eV": -0.078, "conduction_edge": {"shift_eV": -0.093, "weight_kept_percent": 99, "on_the_dopant_percent": 1.0}, "valence_edge": {"shift_eV": -0.015, "weight_kept_percent": 95, "on_the_dopant_percent": 0.0}, "free_electrons": {"with_the_dopant": {"fermi_level_above_the_conduction_edge_eV": 1.201, "fermi_level_above_the_valence_edge_eV": 5.702, "optical_mass_in_electron_masses": 0.451, "unscreened_plasma_energy_eV": 1.99}, "undoped_in_a_uniform_background": {"gap_change_eV": -0.036, "fermi_level_above_the_conduction_edge_eV": 1.214, "optical_mass_in_electron_masses": 0.445, "unscreened_plasma_energy_eV": 2.0}, "undoped_with_rigid_bands": {"fermi_level_above_the_conduction_edge_eV": 1.208, "optical_mass_in_electron_masses": 0.446, "optical_mass_by_axis": {"across c": 0.438, "along c": 0.465}, "unscreened_plasma_energy_eV": 2.0, "states_at_the_fermi_level_per_eV_cm3": 2e+21}}, "band_at_the_fermi_surface": {"slope_over_the_undoped_band's": 0.99, "with_only_the_seven_nearest_put_down_to_the_array": 0.99, "with_the_array's_own_slowing": 0.99, "weight_kept_percent": 99, "on_the_dopant_percent": 0.7, "mostly_in_its_shell": "s", "on_the_replaced_atom_when_undoped_percent": 1.7}, "scattering_potential_for_electrons_eV_ang3": 23.0}, "LAK, a meta-GGA made for gaps and bonding": {"k_mesh": "3×3×3, through Γ", "spin": "It was run without spin.", "outcome": "Each dopant gives 1 free electron to the host's conduction band, or 1.3×10²¹ cm⁻³.", "undoped_gap_eV": 3.834, "gap_change_eV": -0.066, "conduction_edge": {"shift_eV": -0.079, "weight_kept_percent": 99, "on_the_dopant_percent": 1.1}, "valence_edge": {"shift_eV": -0.013, "weight_kept_percent": 95, "on_the_dopant_percent": 0.0}, "free_electrons": {"with_the_dopant": {"fermi_level_above_the_conduction_edge_eV": 1.251, "fermi_level_above_the_valence_edge_eV": 5.019, "optical_mass_in_electron_masses": 0.443, "unscreened_plasma_energy_eV": 2.01}, "undoped_in_a_uniform_background": {"gap_change_eV": -0.014, "fermi_level_above_the_conduction_edge_eV": 1.261, "optical_mass_in_electron_masses": 0.437, "unscreened_plasma_energy_eV": 2.02}, "undoped_with_rigid_bands": {"fermi_level_above_the_conduction_edge_eV": 1.258, "optical_mass_in_electron_masses": 0.438, "optical_mass_by_axis": {"across c": 0.43, "along c": 0.455}, "unscreened_plasma_energy_eV": 2.02, "states_at_the_fermi_level_per_eV_cm3": 2e+21}}, "band_at_the_fermi_surface": {"slope_over_the_undoped_band's": 0.99, "with_only_the_seven_nearest_put_down_to_the_array": 0.99, "with_the_array's_own_slowing": 0.99, "weight_kept_percent": 99, "on_the_dopant_percent": 0.8, "mostly_in_its_shell": "s", "on_the_replaced_atom_when_undoped_percent": 1.7}, "scattering_potential_for_electrons_eV_ang3": 20.0}, "agreement": "The methods agree on the number of free carriers. At the undoped lattice the gap narrows in HSE06, r²SCAN, TASK and LAK. Against the rigid bands', the optical mass changes by no more than 8% in HSE06, r²SCAN, TASK and LAK."}, "run_times": ["PBEsol relaxation of a doped cell in VASP, 6 runs (80 atoms): 239 to 523 s each on 8 vCPUs (AMD EPYC, Intel Xeon).", "r²SCAN relaxation of a doped cell in VASP, 2 runs (80 atoms): 1,418 to 4,750 s each on 32 vCPUs (AMD EPYC).", "r²SCAN bands of the doped cell in VASP (80 atoms): 505 s on 32 vCPUs (Intel Xeon).", "r²SCAN bands of the undoped cell in VASP (80 atoms): 609 s on 32 vCPUs (AMD EPYC).", "r²SCAN bands of the undoped cell with carriers in a uniform background in VASP (80 atoms): 519 s on 32 vCPUs (Intel Xeon).", "TASK bands of the doped cell in VASP (80 atoms): 550 s on 32 vCPUs (AMD EPYC).", "TASK bands of the undoped cell in VASP (80 atoms): 518 s on 32 vCPUs (AMD EPYC).", "TASK bands of the undoped cell with carriers in a uniform background in VASP (80 atoms): 908 s on 32 vCPUs (AMD EPYC).", "LAK bands of the doped cell in VASP (80 atoms): 765 s on 32 vCPUs (AMD EPYC).", "LAK bands of the undoped cell in VASP (80 atoms): 775 s on 32 vCPUs (Intel Xeon).", "LAK bands of the undoped cell with carriers in a uniform background in VASP (80 atoms): 551 s on 32 vCPUs (AMD EPYC).", "HSE06 bands of the doped cell in VASP (80 atoms): 5,873 s on 32 vCPUs (AMD EPYC).", "HSE06 bands of the undoped cell in VASP (80 atoms): 6,828 s on 32 vCPUs (AMD EPYC).", "HSE06 bands of the undoped cell with carriers in a uniform background in VASP (80 atoms): 6,782 s on 32 vCPUs (Intel Xeon).", "r²SCAN stress of the doped cell in VASP (80 atoms): 1,034 s on 16 vCPUs (AMD EPYC).", "r²SCAN stress of the undoped cell in VASP (80 atoms): 972 s on 16 vCPUs (AMD EPYC)."]}